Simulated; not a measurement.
{"title": "Zn in place of Ga, by its depth in H-covered GaN(0001)", "sort": "surface segregation", "process": "epitaxy on GaN from the vapour, or its doping, pretreatment or contamination", "equation": "Zn (deep) + Ga (shallow) → Zn (shallow) + Ga (deep)", "surface": "H-covered GaN(0001): the face that ends in Ga. Three top atoms in four bear H.", "series": [{"series": "surface segregation, as the dopant changes (its sublattice: cation sites; crystal: GaN; face: (0001); cover: H; with one top atom in four uncovered)", "what_changes": "the dopant", "here": "Zn"}, {"series": "surface segregation, as the face changes (dopant: Zn; its sublattice: cation sites; crystal: GaN; cover: H)", "what_changes": "the face", "here": "(0001), with one top atom in four uncovered"}], "method": {"slab": "The slab has 10 atomic layers, and was built at the bulk's r²SCAN+rVV10 lattice constants. Its lowest two layers are held, as is the underside's ending of H on three dangling bonds in four and BF₃ on the fourth. The top's reconstruction and cover were chosen, and weren't tested against others. The dopant was relaxed from the lattice's sites. No other form, such as an interstitial, was searched for. For this record DFT relaxed all but the 45 held atoms of the slab's 150 (Ga₅₉ZnB₃N₆₀H₁₈F₉), in a periodic cell of 11.01 by 11.01 Å at 120° (1.05 nm²) that is 27.5 Å high.", "dft": "Plane-wave PAW DFT in our DFT code, with a cutoff of 570 eV (around which the plane waves fade out), a 2×2 mesh of k-points shifted from Γ by 0.5 and 0.5 of a step, Gaussian smearing of 0.02 eV and a dipole correction. Structures were converged on r²SCAN+rVV10's own forces, to 0.03 eV/Å unless a doubt says otherwise, by our optimiser, in which a learned potential only chooses the next point. Each energy is then a single point with a search for lower electronic states, magnetic ones included. The values in HSE06-D3(BJ), rev-vdW-DF2 and RPBE are such single points on r²SCAN+rVV10's structures, and not those methods' own minima or saddles. RPBE has no dispersion term, so can put a state that dispersion binds, as it does a large adsorbed molecule, far too high. The values on a finer k-mesh are single points on the same structures.", "search": "Each slab was relaxed by DFT from the built lattice, with no search for rebuilt forms, so a lower form may exist.", "warnings": "The optimiser's points go through the program's interface for dynamics, which can warn of a trajectory's energy whenever the search jumps to an unrelated structure. A real change of electronic state at a given structure shows against its single point, and is then listed as a doubt."}, "known_errors": ["This sort of step missed our check against measurements. Against 6 measured segregation enthalpies on Si(001) and Ge(001), r²SCAN+rVV10 was off by 0.29 eV on average (53% of their mean size), and too low in 4. On the same structures the error was 0.30 eV (53%) in HSE06-D3(BJ), 0.26 eV (47%) in rev-vdW-DF2, 0.28 eV (51%) in RPBE. Of 9 differences over 0.3 eV between those cases, r²SCAN+rVV10 had the right sign in 8, and was off by 0.39 eV (72%) on average. The references are all one laboratory's, from growth that may not have reached equilibrium, and no compound was checked.", "On our structures, mostly of non-metals, VASP's single points repeated 133 of r²SCAN+rVV10's barriers to 0.008 eV on average (1% of their mean size), and 159 reaction energies to 0.012 eV (1%). A finer k-mesh moved such values by under 0.01 eV on average (under 1%), and by 0.17 eV at most.", "Segregation energies can depend more on the k-mesh than that average, where the dopant gives a carrier. A dopant can also give its carrier to the surface's own states, and its energy then needn't have levelled off by the deep reference's layer.", "Energies are electronic ones, extrapolated to no smearing, with no zero-point, thermal or entropy terms and no spin–orbit coupling. They hold for this slab and coverage, and the slab's size wasn't varied for this case."], "doubts": ["This thin slab has an unscreened field from the crystal's polarisation, which a thick film lacks. It shifts a charged dopant's energy with depth, so these values aren't a thick film's."], "values": [{"quantity": "segregation energy to the top atomic layer (a covered site)", "definition": "The neutral slab's energy with the Zn atom there, less that with it in the fifth atomic layer, so it's negative where the shallower site is favoured. There is one Zn atom to 105 Å² of the face, so neither state is the dilute bulk's. Where a layer has several such sites, the lowest counts. In a covered site the Zn atom starts bonded to that site's H.", "eV": {"r²SCAN+rVV10": 0.01, "HSE06-D3(BJ)": -0.43, "rev-vdW-DF2": 0.22, "RPBE": 0.29, "r²SCAN+rVV10 on a finer k-mesh": 0.01}, "agreement": "The slab's 3 methods with dispersion disagree on the sign, and span 0.65 eV."}, {"quantity": "segregation energy to the top atomic layer (a threefold site)", "definition": "As for the value before, at this site.", "eV": {"r²SCAN+rVV10": -0.52, "HSE06-D3(BJ)": -0.59, "rev-vdW-DF2": -0.51, "RPBE": -0.51, "r²SCAN+rVV10 on a finer k-mesh": -0.53}, "agreement": "The slab's 3 methods with dispersion agree on the sign, and span 0.08 eV, or 15% of r²SCAN+rVV10's value. RPBE, without dispersion, has the same sign as r²SCAN+rVV10."}, {"quantity": "segregation energy to the third atomic layer", "definition": "As for the value before, at this site.", "eV": {"r²SCAN+rVV10": 0.01, "HSE06-D3(BJ)": 0.01, "rev-vdW-DF2": -0.01, "RPBE": -0.03, "r²SCAN+rVV10 on a finer k-mesh": 0.0}, "agreement": "The slab's 3 methods with dispersion lie on both sides of zero, and span 0.02 eV."}], "notes": ["HSE06-D3(BJ)'s values are less sure, since the program warned of the state “Zn in the third atomic layer” (gap may close).", "In HSE06-D3(BJ) the total moment of the state “Zn in the fifth atomic layer” doesn't fit the number of electrons, since levels are partly filled over the k-points. A state with a gap may lie lower in that method."], "states": {"about": "All of these are r²SCAN+rVV10's, unless a key names another method. An atom's number is its place in the cell, and a bonded neighbour is any atom within about 1.3 times the sum of the covalent radii, which at a saddle can be a mere contact. Atoms' moments are Hirshfeld's. A slab's gap and edges are those of the whole thin slab at its k-points, surface states and underside included, so they aren't the material's own. Those points omit Γ, so they can overstate even the slab's gap, and serve only to compare states. The dipole is the whole cell's, and is positive where its positive end is on top.", "each": [{"state": "Zn in the top atomic layer (a covered site)", "formula": "Ga₅₉ZnB₃N₆₀H₁₈F₉", "forms_relaxed_by_dft": 1, "bonded_neighbours_Å": {"Zn6": "H149 1.65, N20 1.97, N16 1.97, N17 1.98"}, "bader_charges_e": {"Zn6": 1.05}, "moments_muB": {"cell": 1.0, "H149": 0.43, "Zn6": 0.2, "N17": 0.2}, "gap_eV": {"r²SCAN+rVV10": 0.98, "HSE06-D3(BJ)": 1.78}, "band_edges_from_the_vacuum_eV": {"r²SCAN+rVV10": {"highest_filled": -6.88, "lowest_empty": -5.89}, "HSE06-D3(BJ)": {"highest_filled": -7.37, "lowest_empty": -5.59}}, "dipole_e_Å": 0.66, "positions_Å": "Zn6 3.64 3.18 18.88; N16 4.63 1.56 18.35; N17 1.73 3.18 18.35; N20 4.63 4.80 18.35; H149 3.17 3.14 20.46"}, {"state": "Zn in the top atomic layer (a threefold site)", "formula": "Ga₅₉ZnB₃N₆₀H₁₈F₉", "forms_relaxed_by_dft": 1, "bonded_neighbours_Å": {"Zn1": "N16 1.94, N23 1.94, N13 1.95"}, "bader_charges_e": {"Zn1": 1.11}, "moments_muB": {"cell": 1.0, "N13": 0.12, "N23": 0.12, "N16": 0.11}, "gap_eV": {"r²SCAN+rVV10": 0.08, "HSE06-D3(BJ)": 0.39}, "band_edges_from_the_vacuum_eV": {"HSE06-D3(BJ)": {"highest_filled": -7.63, "lowest_empty": -7.24}}, "dipole_e_Å": 0.58, "positions_Å": "Zn1 3.67 0.00 18.71; N13 1.76 0.00 18.35; N16 4.62 1.66 18.35; N23 4.62 -1.65 18.35"}, {"state": "Zn in the third atomic layer", "formula": "Ga₅₉ZnB₃N₆₀H₁₈F₉", "forms_relaxed_by_dft": 2, "bonded_neighbours_Å": {"Zn28": "N42 2.00, N40 2.00, N16 2.03, N37 2.04"}, "bader_charges_e": {"Zn28": 1.12}, "moments_muB": {"cell": 0.97}, "gap_eV": {"r²SCAN+rVV10": 0.05, "HSE06-D3(BJ)": 0.25}, "band_edges_from_the_vacuum_eV": {"HSE06-D3(BJ)": {"highest_filled": -7.64, "lowest_empty": -7.4}}, "dipole_e_Å": 0.59, "positions_Å": "N16 4.60 1.62 18.48; Zn28 4.60 1.62 16.45; N37 3.64 -0.04 15.77; N40 6.47 1.58 15.74; N42 3.64 3.22 15.74"}, {"state": "Zn in the fifth atomic layer", "formula": "Ga₅₉ZnB₃N₆₀H₁₈F₉", "forms_relaxed_by_dft": 2, "bonded_neighbours_Å": {"Zn49": "N71 2.01, N61 2.01, N64 2.02, N37 2.03"}, "bader_charges_e": {"Zn49": 1.13}, "gap_eV": {"r²SCAN+rVV10": 0.0, "HSE06-D3(BJ)": 0.0}, "dipole_e_Å": 0.63, "positions_Å": "N37 3.67 0.00 15.89; Zn49 3.66 -0.01 13.86; N61 1.78 0.00 13.15; N64 4.61 1.63 13.16; N71 4.61 -1.63 13.16"}]}, "run_times": ["r²SCAN+rVV10 relaxation in our DFT code, with the learned potential PET-MAD choosing the steps, 6 runs (150 atoms): 599 to 1,996 s each on 16 vCPUs (AMD EPYC 9755, AMD EPYC 9R45, Intel Xeon 6975P-C).", "r²SCAN+rVV10 single point in our DFT code, with a search for lower electronic states, 6 runs (150 atoms): 289 to 1,353 s each on 16 vCPUs (AMD EPYC, Intel Xeon).", "rev-vdW-DF2 single point in our DFT code, with a search for lower electronic states, 4 runs (150 atoms): 217 to 722 s each on 16 vCPUs (AMD EPYC, Intel Xeon).", "RPBE single point in our DFT code, with a search for lower electronic states, 4 runs (150 atoms): 159 to 1,092 s each on 16 vCPUs (AMD EPYC, Intel Xeon).", "HSE06-D3(BJ) single point in our DFT code, with a search for lower electronic states, 4 runs (150 atoms): 828 to 5,768 s each on 32 vCPUs (AMD EPYC, Intel Xeon).", "r²SCAN+rVV10 single point in our DFT code, with a search for lower electronic states, 4 runs (150 atoms): 573 to 1,044 s each on 60 vCPUs (Intel Xeon)."]}